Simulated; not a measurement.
{"formula": "Ba2SrHf2O7", "space_group": "I4/mmm", "property": "band gap under pressure", "method": {"name": "r²SCAN, from cells of slightly less and more volume with the shape and atoms relaxed, at 0 K", "program": "dft", "known_error": "In our tests of r²SCAN on nine mostly stiff crystals without moments, the gap's dE/d ln V was on average 1.0 eV from the measured one and its dE/dP 7 meV per GPa, though a soft crystal's error per GPa can be many times that."}, "notes": ["The slopes leave out spin–orbit coupling, which can change them.", "The remaining notes are on the crystal's structure and ground state.", "The gap in r²SCAN is typically 20 to 30% too narrow, by our tests."], "caution": "Some of these results are doubtful; see the notes after them.", "values": {"gap_slope_with_pressure_meV_per_GPa": 4.2, "gap_slope_with_log_volume_eV": -0.56, "least_direct_gap_slope_with_log_volume_eV": 0.33, "hydrostatic_bulk_modulus_GPa": 135}, "structure": {"cell": {"a": 4.145, "c": 21.689}, "sites": [["Ba", "4e", 0, 0, 0.1856], ["Sr", "2a", 0, 0, 0], ["Hf", "4e", 0, 0, 0.4048], ["O", "2b", 0, 0, 0.5], ["O", "4e", 0, 0, 0.3082], ["O", "8g", 0, 0.5, 0.093]], "relaxed_in": "r²SCAN", "starting_structure": "a calculated one from the Alexandria database"}, "ground_state": {"method": "r²SCAN", "program": "dft", "energy_above_hull_meV_per_atom": 36, "band_gap_eV": 4.16, "band_gap_with_spin_orbit_eV": 4.17, "magnetic_order": "none"}, "notes_on_the_results": {"notes": ["With 2% less and more volume (steps of 0.02 in ln V), and the shape and atoms relaxed, the pressure changes by +2.84 and −2.56 GPa, which is a bulk modulus of 135 GPa. Each 1% of volume changes a by 0.30% and c by 0.40%.", "The r²SCAN gap changes by +13 meV when squeezed and by −10 meV when stretched, so dE/d ln V is −0.56 eV and dE/dP is 4.2 meV per GPa.", "The least direct gap changes by −7 meV when squeezed and by +6 meV when stretched, so its dE/d ln V is 0.33 eV and its dE/dP is −2.5 meV per GPa.", "A slope of under 1 eV in the volume is within the method's error, so even its sign is unsure."]}, "run_times": {"this_property": ["r²SCAN relaxation in a fixed cell, 5 runs (12 atoms, 243 k-points): from 9 s (2 steps) to 14 s (6 steps) on 16 vCPUs (AMD EPYC), summing to 61 s.", "r²SCAN single point with band energies, 3 runs (12 atoms, 64 k-points, bands at 29 k-points): 11 to 12 s each on 4 vCPUs (AMD EPYC), summing to 35 s.", "Together these used 19 vCPU-minutes."]}}